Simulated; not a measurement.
{"formula": "AgZn2GaS4", "space_group": "I-42m", "property": "quasiparticle band gap", "method": {"name": "G₀W₀ from r²SCAN with the DFT code's correction for the incomplete basis, without phonons or spin–orbit coupling, but for the values that name the coupling", "program": "The DFT code, with the basis correction from", "known_error": "In our tests on 29 compounds of Ag, G₀W₀ from r²SCAN with the basis correction and the self-energy's diagonal alone missed 16 measured band gaps by 0.2 eV on average (by 7% in the median) and by 0.4 at worst, and was too wide in 4 and too narrow in 12. It lay from 0.27 eV below to 0.70 eV above the 13 measured optical gaps, which excitons can lower, and differed from them by 9% in the median. Spin–orbit coupling was included in those tests."}, "notes": ["For the gap with spin–orbit coupling, each band edge is moved as the coupling moves it in r²SCAN.", "Excitons absorb light below this gap: by some tens of meV in a covalent semiconductor, by up to several tenths of an eV in an oxide, and by 1 to 4 eV where molecular ions or separate groups, such as NO₂⁻ or VO₄³⁻, hold them."], "structure": {"cell": {"a": 5.553, "c": 10.637}, "sites": [["Ag", "2a", 0, 0, 0], ["Zn", "4d", 0, 0.5, 0.25], ["Ga", "2b", 0, 0, 0.5], ["S", "8i", 0.2313, 0.2313, 0.3702]], "relaxed_in": "r²SCAN", "starting_structure": "a calculated one, made by putting other elements into a structure from the Materials Project or the Crystallography Open Database and relaxing it with the learned potential PET-OMat"}, "values": {"band_gap_eV": 3.14, "gap_type": "direct", "valence_top_at": "Γ", "conduction_bottom_at": "Γ", "least_direct_gap_eV": 3.14, "numerical_error_eV": 0.25, "quasiparticle_weight_at_valence_top": 0.77, "quasiparticle_weight_at_conduction_bottom": 0.81, "gap_between_the_same_states_in_r²SCAN_eV": 2.04, "gap_between_the_same_states_with_bare_exchange_eV": 9.4, "band_gap_with_spin_orbit_eV": 3.13, "least_direct_gap_with_spin_orbit_eV": 3.13}, "ground_state": {"method": "r²SCAN", "program": "dft", "energy_above_hull_meV_per_atom": 10, "band_gap_eV": 2.04, "magnetic_order": "none"}, "notes_on_the_results": {"notes": ["On 32 k-points, with the screening and the empty bands cut off at 100 eV, G₀W₀'s gap is an unconverged 2.82 eV between the final edge states. Extrapolating the mesh, from 16 and 32 points, changes that by +0.05 eV. The DFT code's own correction for the incomplete basis, taken from two further runs on that finer mesh, one without it and one with it and with the program's own choice of bands and screening cutoff, changes it by +0.26 eV. The numerical error is about ±0.25 eV, mostly from the basis. The basis's share of that error isn't measured for this crystal, but is taken as 40% of the correction, and at least 0.25 eV.", "The compact d levels of Ag and Zn converge very slowly with the basis in GW, so where they form a band edge, the gap rests on the DFT code's correction for that basis, and may be off by a few tenths of an eV. Its accuracy isn't established for Zn, where the error may be larger.", "Spin–orbit coupling changes r²SCAN's gap by under 0.02 eV.", "As is usual, this G₀W₀ takes only the self-energy's diagonal, and linearises the quasiparticle equation. The weights Z are from the runs without the basis correction.", "The DFT code gives the quasiparticle levels and their correction for the basis, and our own scripts extrapolate them in k-points and interpolate them onto a denser mesh of k-points."]}, "run_times": {"this_property": ["G₀W₀@r²SCAN quasiparticle energies with their ground state, 2 runs (8 atoms, 412 bands, 100 eV screening cutoff): 19 s (16 k-points) and 41 s (32 k-points) on 4 vCPUs.", "r²SCAN single point with band energies (8 atoms, 75 k-points, bands at 6 k-points): 9 s on 4 vCPUs (Intel Xeon Platinum 8259CL).", "G₀W₀@r²SCAN quasiparticle energies without the basis correction, with their ground state (8 atoms, 32 k-points, 412 bands, 100 eV screening cutoff): 1.9 min on 4 vCPUs (Intel Xeon).", "G₀W₀@r²SCAN quasiparticle energies with the basis correction, with their ground state (8 atoms, 32 k-points, 260 bands, 101 eV screening cutoff): 1.9 min on 4 vCPUs (Intel Xeon).", "r²SCAN+SOC single point with band energies (8 atoms, 75 k-points, with a search for the band edges over many further k-points): 32 s on 4 vCPUs (Intel Xeon 6975P-C).", "Together these used 22 vCPU-minutes."]}}